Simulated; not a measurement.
{"formula": "Au2MnAl", "space_group": "Fm-3m", "property": "plasma frequency and Fermi velocity", "method": {"name": "r²SCAN", "program": "The DFT code and BoltzTraP2 26.3.1", "known_error": "In our tests on 28 metals, its plasma frequencies missed the measured ones by 13% in the median and were mostly too high, most of all in the magnets Fe and FeSn, at 1.7 and 2.6 times the measured."}, "notes": ["BoltzTraP2 interpolated the bands from 120 irreducible k-points. The sums over the Fermi surface are at 300 K, without spin–orbit coupling. The plasma frequency is Drude's, unscreened. All electrons are taken to have one mean free path λ, which isn't calculated. Correlations that make electrons heavier are left out.", "These are the figures of the magnetic order that is given, and can change much with that order.", "The remaining notes are on the crystal's structure and ground state.", "r²SCAN can give a metal moments that are too large, or that the real one lacks, and can choose the wrong order."], "structure": {"cell": {"a": 6.366}, "sites": [["Au", "8c", 0.25, 0.25, 0.25], ["Mn", "4a", 0, 0, 0], ["Al", "4b", 0.5, 0.5, 0.5]], "relaxed_in": "r²SCAN", "starting_structure": "a calculated one from the Materials Project"}, "values": {"plasma_frequency_eV": 7.69, "rms_fermi_velocity_1e5_m_per_s": 10.1, "resistivity_times_mean_free_path_1e-16_ohm_m2": 9.07, "spin_polarisation_of_current_percent": 29}, "ground_state": {"method": "r²SCAN", "program": "dft", "energy_above_hull_meV_per_atom": 16, "magnetic_order": "ferromagnetic"}, "notes_on_the_results": {"notes": ["The mean plasma frequency is 6.17 eV for the majority spin and 4.58 eV for the minority spin, which add in squares. In these sums the two spins have 0.12 and 0.23 states per eV and atom, with root-mean-square velocities of 13.8 and 7.44 × 10⁵ m/s. With one relaxation time, the current's spin polarisation is 29%, in favour of the majority spin."]}, "run_times": {"this_property": ["r²SCAN single point with band energies, 2 runs (4 atoms, 16×16×16 k-mesh, spin-polarised): 18 s (bands at 47 k-points) and 19 s (bands at 120 k-points) on 4 vCPUs (AMD EPYC).", "r²SCAN single point with band energies (4 atoms, 16×16×16 k-mesh, bands at 320 k-points, spin-polarised): 17 s on 16 vCPUs (AMD EPYC).", "BoltzTraP2, band interpolation and Boltzmann transport, 2 runs (4 atoms, 6 bands): 12 s (47 irreducible k-points) and 12 s (120 irreducible k-points) on 4 vCPUs (AMD EPYC).", "Together these used 8.6 vCPU-minutes."]}}